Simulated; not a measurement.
{"formula": "CaAl2Si2", "space_group": "P-3m1", "property": "Seebeck coefficient against doping and temperature", "of": {"carriers": "electrons"}, "method": {"name": "Boltzmann equation at a constant relaxation time, on HSE06's bands with spin–orbit coupling, as our own script fitted them to its levels and r²SCAN's", "program": "The DFT code and BoltzTraP2 26.3.1", "known_error": "In our tests on five undoped semimetals at 300 K, it had the wrong sign in two, and missed the measured coefficients by 8 to 79 μV/K, while it gave another, Fe₂VAl, a false gap of about 1 eV. In later tests with the DFT code on ScAs and WSi₂, whose bands overlap by over 1 eV, it had the right signs, and missed their small coefficients by up to 7 μV/K. Our only test on a doped crystal whose bands overlap by over 0.1 eV in r²SCAN was Cu₃SbSe₄, which is really a semiconductor, and there it missed measured coefficients by up to 370 μV/K."}, "notes": ["BoltzTraP2 interpolated the bands from 716 k-points that symmetry leaves distinct, and misses further points near the edges by about 2 meV.", "Each mass is that of one parabolic band with as many electrons and the same conductivity or Seebeck coefficient. Those are of the electrons alone, and count the undoped crystal's own among them.", "The values without an axis are for grains of all orientations side by side.", "While one sign of carrier conducts, the coefficient depends on how the relaxation time changes with energy, and not on its length. The second set of values has scattering in proportion to the density of states, which in doped crystals missed measurements by more, nearly always falling short, and sometimes had the wrong sign. Among undoped semimetals it had the measured sign in CoSi, NbP, NbAs, TaAs and ScAs, but on r²SCAN's bands not in Fe₂VAl.", "Doping only moves the Fermi level in the static crystal's bands, which is crude at 10²¹ per cm³. Phonon drag and polarons are left out, and whether the crystal can be so doped or so heated isn't calculated."], "caution": "Some of these results are doubtful; see the notes after them.", "structure": {"cell": {"a": 4.139, "c": 7.103}, "sites": [["Ca", "1a", 0, 0, 0], ["Al", "2d", "1/3", "2/3", 0.3713], ["Si", "2d", "1/3", "2/3", 0.7346]], "relaxed_in": "r²SCAN", "starting_structure": "a measured one from the Crystallography Open Database"}, "values": {"net_doping_per_cm3": [1e+18, 1e+19, 1e+20, 1e+21], "seebeck_coefficient_microvolt_per_K": {"300 K": [-42, -44, -58, -27], "600 K": [-50, -54, -79, -52], "900 K": [-51, -54, -79, -74]}, "seebeck_coefficient_with_scattering_by_density_of_states_microvolt_per_K": {"300 K": [-22, -24, -44, -16], "600 K": [-36, -38, -56, -32], "900 K": [-42, -44, -59, -47]}, "seebeck_coefficient_by_axis_microvolt_per_K": {"a": {"300 K": [-53, -55, -63, -26], "600 K": [-73, -75, -92, -51], "900 K": [-80, -82, -99, -74]}, "c": {"300 K": [32, 28, -8, -33], "600 K": [76, 71, 25, -63], "900 K": [90, 87, 53, -80]}}, "conductivity_over_relaxation_time_1e18_per_ohm_m_s": {"300 K": [15, 15, 20, 110], "600 K": [20, 20, 24, 100], "900 K": [28, 28, 31, 100]}, "conductivity_over_relaxation_time_by_axis_1e18_per_ohm_m_s": {"a": {"300 K": [19, 20, 27, 140], "600 K": [26, 26, 32, 140], "900 K": [35, 35, 41, 140]}, "c": {"300 K": [6.0, 5.9, 5.7, 26], "600 K": [9.3, 9.1, 8.3, 26], "900 K": [14, 14, 13, 27]}}, "undoped_seebeck_coefficient_microvolt_per_K": {"300 K": -41, "600 K": -50, "900 K": -51}, "undoped_seebeck_coefficient_with_scattering_by_density_of_states_microvolt_per_K": {"300 K": -21, "600 K": -36, "900 K": -42}, "undoped_seebeck_coefficient_by_axis_microvolt_per_K": {"a": {"300 K": -53, "600 K": -72, "900 K": -79}, "c": {"300 K": 32, "600 K": 76, "900 K": 91}}, "undoped_conductivity_over_relaxation_time_1e18_per_ohm_m_s": {"300 K": 15, "600 K": 20, "900 K": 28}, "undoped_conductivity_over_relaxation_time_by_axis_1e18_per_ohm_m_s": {"a": {"300 K": 19, "600 K": 26, "900 K": 35}, "c": {"300 K": 6.0, "600 K": 9.3, "900 K": 14}}, "undoped_carriers_of_each_sign_per_cm3": {"300 K": 7.2e+19, "600 K": 1e+20, "900 K": 1.5e+20}, "fermi_level_above_the_conduction_band_bottom_eV": {"300 K": [0.06, 0.06, 0.1, 0.38], "600 K": [0.05, 0.06, 0.09, 0.37], "900 K": [0.05, 0.06, 0.09, 0.36]}, "conductivity_mass_in_electron_masses": {"300 K": [0.24, 0.24, 0.24, 0.27], "600 K": [0.24, 0.24, 0.25, 0.27], "900 K": [0.25, 0.25, 0.25, 0.27]}, "seebeck_mass_in_electron_masses": {"300 K": [0.92, 0.92, 0.92, 0.89], "600 K": [0.92, 0.92, 0.92, 0.89], "900 K": [0.91, 0.91, 0.91, 0.88]}, "highest_power_factor_over_relaxation_time_1e10_W_per_m_K2_s": {"300 K": 11, "600 K": 34, "900 K": 60}, "doping_at_that_power_factor_per_cm3": {"300 K": 4e+20, "600 K": 5e+20, "900 K": 7e+20}, "seebeck_coefficient_at_that_power_factor_microvolt_per_K": {"300 K": -50, "600 K": -76, "900 K": -87}, "with_a_coefficient_of_at_least_100_microvolt_per_K": {"highest_power_factor_over_relaxation_time_1e10_W_per_m_K2_s": {"900 K": 53}, "doping_at_that_power_factor_per_cm3": {"900 K": 4e+20}, "seebeck_coefficient_at_that_power_factor_microvolt_per_K": {"900 K": -100}}, "overlap_of_these_bands_eV": 0.18}, "ground_state": {"method": "r²SCAN", "program": "dft", "energy_above_hull_meV_per_atom": 0, "magnetic_order": "none"}, "notes_on_the_results": {"notes": ["The bands are r²SCAN's, corrected by a fit to HSE06's own levels at 60 k-points. Near the edges the fit misses a point that is left out of it by about 5 meV, on average.", "The bands have an overlap of 0.18 eV, against an overlap of 0.33 eV in r²SCAN with spin–orbit coupling. A narrow gap or an overlap can change much with the method, and these results with it.", "Within 0.3 eV of their bottom, the conduction bands have minima at M (3 valleys). Valleys with a barrier of under 15 meV between them count as one.", "If the real crystal has a gap, even HSE06 may leave it too narrow or closed, since the structure was relaxed without one, which can move the bonds that set it.", "The undoped crystal's own electrons and holes change the coefficient by 10 μV/K or more up to 10²⁰ per cm³ at 300 K, up to 10²⁰ at 600 K and up to 10²⁰ at 900 K, and the second set's often at heavier doping and lower temperature too. Those values hang on the overlap, and on giving electrons and holes the same relaxation time.", "The undoped values hang on the overlap, and the coefficient above all on the assumption that electrons and holes have the same relaxation time.", "The highest power factor is sought among the dopings of 10¹⁷ to 10²¹ per cm³ that give the coefficient the carriers' own sign, and leave the Fermi level within 0.5 eV of the overlap. At 300, 600 and 900 K its coefficient is under 100 μV/K in size, so the carriers' own conduction of heat would leave a poor thermoelectric."]}, "run_times": {"this_property": ["r²SCAN+SOC single point with band energies, 7 runs (5 atoms, 576 k-points): from 8 s (bands at 58 k-points) to 18 s (bands at 260 k-points) on 16 vCPUs (AMD EPYC), summing to 85 s.", "Gaussian-process model of a hybrid's correction to the bands, 3 runs: 2 s each on 4 vCPUs (AMD EPYC), summing to 6 s.", "HSE06+SOC single point with band energies, 2 runs (5 atoms, 75 k-points, light settings): 2.1 min (bands at 20 k-points) and 3.6 min (bands at 28 k-points) on 16 vCPUs (AMD EPYC).", "BoltzTraP2, band interpolation and Boltzmann transport (5 atoms, 5 bands, 716 irreducible k-points): 39 s on 4 vCPUs (AMD EPYC).", "BoltzTraP2, band interpolation and search for valleys (5 atoms, 5 bands, 716 irreducible k-points): 38 s on 4 vCPUs (AMD EPYC).", "Together these used 2.0 vCPU-hours."]}}